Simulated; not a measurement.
{"formula": "KCuMnS2", "space_group": "Cmme", "property": "refractive index and optical absorption", "method": {"name": "r²SCAN by independent particles, moved to HSE06's gap, without excitons, local fields, phonons or spin–orbit coupling", "program": "dft", "known_error": "We have no test on magnets, and in our tests on 54 other crystals with direct gaps over 1.2 eV, it missed the refractive index measured below the gap by 3% on average."}, "notes": ["In a magnet one shift for all transitions is crude, and those within an ion's own shell, which colour many such crystals, are missing.", "The onsets share the error of HSE06's gap. In our tests on 44 magnetic insulators of 3d metals, HSE06 missed the measured gap, mostly an edge of absorption, by 0.7 eV on average, and was usually too wide.", "The remaining notes are on the crystal's structure and ground state.", "r²SCAN can choose the wrong magnetic order, or give one to a crystal that really has none."], "caution": "The crystal's structure or ground state is in some doubt; see the notes after the results.", "structure": {"cell": {"a": 5.807, "b": 13.477, "c": 5.555}, "sites": [["K", "4g", 0, 0.25, 0.2381], ["Cu", "4c", 0, 0, 0], ["Mn", "4b", 0.25, 0, 0.5], ["S", "8m", 0, 0.11, 0.7208]], "relaxed_in": "r²SCAN", "starting_structure": "a calculated one from the Alexandria database"}, "values": {"refractive_index_at_long_wavelengths": 2.23, "electronic_permittivity": 5.0, "refractive_index_at_589_nm": 2.37, "refractive_index_at_589_nm_by_polarisation": {"along a": 2.49, "along b": 2.24, "along c": 2.38}, "birefringence_at_long_wavelengths": 0.174, "birefringence_at_589_nm": 0.253, "abbe_number": 11, "onset_of_direct_absorption_at_1_per_μm_eV": 3.09, "onset_above_band_gap_eV": 0.09, "onset_of_direct_absorption_at_10_per_μm_eV": 3.28, "direct_absorption_at_589_nm_per_μm": 0, "efficiency_of_an_ideal_solar_cell_0.5_μm_thick_by_direct_absorption_percent": 3.6}, "ground_state": {"method": "r²SCAN", "program": "dft", "energy_above_hull_meV_per_atom": 17, "magnetic_order": "antiferromagnetic"}, "notes_on_the_results": {"notes": ["Every transition is moved up by 1.09 eV, which makes the least direct gap 3.03 eV, as in HSE06. The band gap in HSE06 is 3.00 eV, and without phonons nothing is absorbed between the two.", "The transition across r²SCAN's least direct gap is weak: its Kane energy 2|p|²/m is 0.69 eV, as a mean over polarisations (2.1 along a, 0.00 along b and 0.00 along c). The first transition at that point whose mean Kane energy is 1 eV or more lies 0.39 eV higher.", "Some polarisation reaches 1 per μm at 3.04 eV, and at 3.20 eV all of them do, a spread of 0.15 eV. By axis, it is first reached at 3.04 eV along a, 3.16 eV along b and 3.20 eV along c.", "Up to 10 eV, the mean ε₂, smoothed by 0.1 eV, has peaks of 5.0 at 4.5 eV, 4.9 at 5.8 eV and 5.1 at 7.2 eV.", "Sunlight (AM1.5G) offers 1.9 mA/cm² above the band gap of 3.00 eV, of which a film 500 nm thick on a mirror, with no reflection at its front, absorbs 1.5. With only the radiative loss of a perfect absorber with that gap, a film's efficiency would be 3.6%.", "The remaining notes are on the crystal's structure and ground state.", "The crystal lies 17 meV per atom above another structure of this formula, one from our own calculations in space group I-4m2.", "Without a U, the gap in r²SCAN of a compound with moments on an open d shell can be several times too narrow."]}, "run_times": {"this_property": ["HSE06 single point with band energies (20 atoms, 24 k-points, bands at 3 k-points, spin-polarised): 2.8 min on 16 vCPUs (Intel Xeon).", "r²SCAN single point with independent-particle optics (20 atoms, 96 k-points, 24-point k-mesh for the optics, 212 bands, k·p interpolation between the k-points, spin-polarised): 1.8 min on 16 vCPUs (Intel Xeon).", "r²SCAN single point with independent-particle optics (20 atoms, 96 k-points, 1 k-point for the optics, 53 empty bands, spin-polarised): 45 s on 16 vCPUs (Intel Xeon).", "Together these used 84 vCPU-minutes."]}}